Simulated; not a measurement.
{"formula": "MgNiAs2O7", "space_group": "P2_1/c", "property": "refractive index and optical absorption", "method": {"name": "r²SCAN+U by independent particles, moved to HSE06's gap, without excitons, local fields, phonons or spin–orbit coupling", "program": "dft", "known_error": "We have no test on magnets, and in our tests on 54 other crystals with direct gaps over 1.2 eV, it missed the refractive index measured below the gap by 3% on average."}, "notes": ["In a magnet one shift for all transitions is crude, and those within an ion's own shell, which colour many such crystals, are missing.", "The onsets share the error of HSE06's gap. In our tests on 44 magnetic insulators of 3d metals, HSE06 missed the measured gap, mostly an edge of absorption, by 0.7 eV on average, and was usually too wide.", "The remaining notes are on the crystal's structure and ground state.", "In our tests on oxides of divalent Mn or Ni, the gap in r²SCAN with a U was mostly too narrow, by up to 1.8 eV.", "r²SCAN+U can choose the wrong magnetic order, or give one to a crystal that really has none."], "structure": {"cell": {"a": 7.17, "b": 8.498, "c": 9.542, "beta": 114.28}, "sites": [["Mg", "4e", 0.234, 0.0686, 0.1115], ["Ni", "4e", 0.3105, 0.0648, 0.6784], ["As", "4e", 0.0501, 0.7346, 0.7357], ["As", "4e", 0.474, 0.7234, 0.037], ["O", "4e", 0.0187, 0.5941, 0.6054], ["O", "4e", 0.1486, 0.2456, 0.7143], ["O", "4e", 0.117, 0.5931, 0.1917], ["O", "4e", 0.2371, 0.6596, 0.9064], ["O", "4e", 0.3697, 0.239, 0.5537], ["O", "4e", 0.4498, 0.6029, 0.6121], ["O", "4e", 0.4757, 0.0749, 0.3376]], "relaxed_in": "r²SCAN+U (U = 2.4 eV on Ni)", "starting_structure": "a calculated one from the Materials Project"}, "values": {"refractive_index_at_long_wavelengths": 1.76, "electronic_permittivity": 3.11, "refractive_index_at_589_nm": 1.79, "refractive_index_at_589_nm_by_polarisation": {"at 51° from c": 1.75, "at 27° from a": 1.8, "along b": 1.81}, "birefringence_at_long_wavelengths": 0.056, "birefringence_at_589_nm": 0.059, "abbe_number": 44, "onset_of_direct_absorption_at_1_per_μm_eV": 5.05, "onset_above_band_gap_eV": 0.33, "onset_of_direct_absorption_at_10_per_μm_eV": 5.65, "direct_absorption_at_589_nm_per_μm": 0, "efficiency_of_an_ideal_solar_cell_0.5_μm_thick_by_direct_absorption_percent": 0.0}, "ground_state": {"method": "r²SCAN+U", "program": "dft", "energy_above_hull_meV_per_atom": 14, "magnetic_order": "antiferromagnetic"}, "notes_on_the_results": {"notes": ["Every transition is moved up by 1.10 eV, which makes the least direct gap 4.79 eV, as in HSE06. The band gap in HSE06 is 4.73 eV, and without phonons nothing is absorbed between the two.", "The transition across r²SCAN+U's least direct gap, at Γ, is weak: its Kane energy 2|p|²/m is 0.09 eV, as a mean over polarisations. The first transition at that point whose mean Kane energy is 1 eV or more lies 0.61 eV higher.", "Some polarisation reaches 1 per μm at 4.98 eV, and at 5.09 eV all of them do, a spread of 0.11 eV. The first polarisation lies at 4° from a and the last nearly perpendicular to the ab plane, 90° apart.", "Up to 12 eV, the mean ε₂, smoothed by 0.1 eV, has a peak of 2.1 at 7.8 eV."]}, "run_times": {"this_property": ["HSE06 single point with band energies (44 atoms, 12 k-points, bands at 7 k-points, spin-polarised): 1.8 min on 32 vCPUs (AMD EPYC).", "r²SCAN+U single point with independent-particle optics (44 atoms, 72 k-points, 36-point k-mesh for the optics, 340 bands, k·p interpolation between the k-points, spin-polarised): 3.3 min on 16 vCPUs (AMD EPYC).", "r²SCAN+U single point with independent-particle optics (44 atoms, 72 k-points, 1 k-point for the optics, 92 empty bands, spin-polarised): 4.8 min on 16 vCPUs (AMD EPYC).", "Together these used 3.1 vCPU-hours."]}}